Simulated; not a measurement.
{"formula": "BeGeAsP", "space_group": "Cc", "property": "refractive index and optical absorption", "method": {"name": "r²SCAN by independent particles, moved to HSE06's gap, without excitons, local fields, phonons or spin–orbit coupling", "program": "dft", "known_error": "In our tests on 54 crystals with direct gaps over 1.2 eV, it missed the refractive index measured below the gap by 3% on average, while Abbe numbers were about a quarter too high, and absorption near the edge was often only half the measured."}, "notes": ["The onsets share the error of HSE06's gap. In our tests on 150 semiconductors to which it gave 1 to 4 eV, HSE06 missed the measured gap by 0.3 eV on average, and was up to about 1 eV too narrow in ionic ones.", "Coordinates of k are in the reciprocal axes of the conventional cell."], "caution": "Some of these results are doubtful; see the notes after them.", "structure": {"cell": {"a": 7.485, "b": 7.485, "c": 6.491, "beta": 125.17}, "sites": [["Be", "4a", 0, 0.1336, 0], ["Ge", "4a", 0.0134, 0.3802, 0.5], ["As", "4a", 0.1179, 0.1106, 0.7502], ["P", "4a", 0.1448, 0.3625, 0.2499]], "relaxed_in": "r²SCAN", "starting_structure": "a calculated one from the Open Quantum Materials Database"}, "values": {"refractive_index_at_long_wavelengths": 3.16, "electronic_permittivity": 9.97, "refractive_index_at_589_nm": 3.55, "refractive_index_at_589_nm_by_polarisation": {"at 58° from a": 3.47, "along b": 3.57, "at 23° from c": 3.6}, "birefringence_at_long_wavelengths": 0.074, "birefringence_at_589_nm": 0.131, "abbe_number": null, "onset_of_direct_absorption_at_1_per_μm_eV": 2.59, "onset_above_band_gap_eV": 1.21, "onset_of_direct_absorption_at_10_per_μm_eV": 2.84, "direct_absorption_at_589_nm_per_μm": 0.037, "efficiency_of_an_ideal_solar_cell_0.5_μm_thick_by_direct_absorption_percent": 6.1}, "ground_state": {"method": "r²SCAN", "program": "dft", "energy_above_hull_meV_per_atom": 3, "magnetic_order": "none"}, "notes_on_the_results": {"notes": ["Every transition is moved up by 0.35 eV, which makes the least direct gap 1.73 eV, as in HSE06. The band gap in HSE06 is 1.39 eV, and without phonons nothing is absorbed between the two.", "The transition across r²SCAN's least direct gap, at a point near k = (0.02, 0, 0.03), is forbidden or nearly so: its Kane energy 2|p|²/m is under 0.01 eV. The first transition at that point whose mean Kane energy is 1 eV or more lies 1.07 eV higher.", "Direct absorption that is under 1 per μm, but can still matter in a thick piece, begins at the least direct gap of 1.73 eV.", "Some polarisation reaches 1 per μm at 2.55 eV, and at 2.72 eV all of them do, a spread of 0.17 eV. The first polarisation lies along c and the last nearly perpendicular to the bc plane, 86° apart.", "Up to 9 eV, the mean ε₂, smoothed, has a peak of 19 at 5.0 eV.", "Light of 589 nm lies above the direct gap, so the index there is the real part of a complex one, which we haven't tested and which can change fast with the wavelength. The mean index rises by 0.4658 from 656 to 486 nm, for an Abbe number of 5.5, which doesn't count, since the crystal absorbs at or near those wavelengths.", "Sunlight (AM1.5G) offers 33.5 mA/cm² above the band gap of 1.39 eV, of which a film 500 nm thick on a mirror, with no reflection at its front, absorbs 6.4 by direct transitions. With only the radiative loss of a perfect absorber with that gap, a film's efficiency would be 6.1%. With so indirect a gap a real film also absorbs with a phonon's help, as silicon does, and could be far more efficient.", "Spin–orbit coupling, which is left out, narrows the band gap by 0.06 eV, and may move the onsets by as much.", "The remaining notes are on the crystal's structure and ground state.", "At its size, the gap in r²SCAN is typically 20 to 40% too narrow, by our tests, and can be under half the real one."]}, "run_times": {"this_property": ["HSE06 single point with band energies (8 atoms, 5×5×5 k-mesh, bands at 5 k-points): 29 s on 16 vCPUs (Intel Xeon 6975P-C).", "r²SCAN single point with independent-particle optics, 2 runs (8 atoms, 245 k-points): 11 s (1 k-point for the optics, 12 empty bands) and 7.9 min (30 empty bands) on 4 vCPUs (AMD EPYC).", "Together these used 40 vCPU-minutes."]}}